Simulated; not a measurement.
{"formula": "Cs3RbAu2As2", "space_group": "Pm", "property": "effective masses", "method": {"name": "r²SCAN+rVV10 without spin–orbit coupling or phonons, as the bare bands' conductivity masses, averaged over each edge's carriers at 300 K", "program": "The DFT code and BoltzTraP2 26.3.1", "known_error": "In our tests against HSE06 with spin–orbit coupling, r²SCAN's mean masses were 8% off for the electrons of 12 semiconductors and 13% off for the holes of nine, which were mostly too light."}, "notes": ["A carrier's mass is the harmonic mean over directions.", "The distance to the next band is the least at one k-point, among the states within 0.1 eV of the edge.", "Spin–orbit coupling on its heavy atoms can change the masses markedly.", "Coordinates of k are in the reciprocal axes of the conventional cell."], "caution": "The crystal's structure or ground state is in some doubt; see the notes after the results.", "structure": {"cell": {"a": 6.515, "b": 6.558, "c": 6.852, "beta": 108.87}, "sites": [["Cs", "1a", 0, 0, 0], ["Cs", "1a", 0.3526, 0, 0.666], ["Cs", "1b", 0.0662, 0.5, 0.3381], ["Rb", "1b", 0.7184, 0.5, 0.6663], ["Au", "2c", 0.5326, 0.2492, 0.1737], ["As", "1a", 0.7684, 0, 0.4221], ["As", "1b", 0.3105, 0.5, 0.9175]], "relaxed_in": "r²SCAN+rVV10", "starting_structure": "a calculated one from the Open Quantum Materials Database"}, "values": {"electron_mass_mₑ": 0.4, "electron_masses_by_direction_mₑ": {"along b": 0.33, "at 6° from [101]": 0.4, "at 10° from [10−1]": 0.52}, "electron_density_of_states_mass_mₑ": 0.4, "effective_density_of_conduction_states_at_300_K_per_cm3": 6.3e+18, "conduction_bottom_at": "zone-boundary point k = (0, 0, 0.5)", "distance_to_the_next_conduction_band_eV": 0.77, "hole_mass_mₑ": 1.5, "hole_masses_by_direction_mₑ": {"at 3° from [10−1]": 0.96, "along b": 1.7, "along [101]": 3.0}, "hole_density_of_states_mass_mₑ": 1.5, "effective_density_of_valence_states_at_300_K_per_cm3": 4.5e+19, "valence_top_at": "Γ", "distance_to_the_next_valence_band_eV": 0.81}, "ground_state": {"method": "r²SCAN+rVV10", "program": "dft", "energy_above_hull_meV_per_atom": 3, "magnetic_order": "none"}, "notes_on_the_results": {"notes": ["The remaining notes are on the crystal's structure and ground state.", "At its size, the gap in r²SCAN+rVV10 is typically 20 to 40% too narrow, by our tests, and can be under half the real one."]}, "run_times": {"this_property": ["r²SCAN+rVV10 single point with band energies, 6 runs (8 atoms, 36 k-points): from 9 s (bands at 63 k-points) to 27 s (bands at 320 k-points) on 16 vCPUs, summing to 2.2 min.", "BoltzTraP2, band interpolation and Boltzmann transport (8 atoms, 2 bands, 666 irreducible k-points): 24 s on 4 vCPUs (Intel Xeon).", "Together these used 37 vCPU-minutes."]}}